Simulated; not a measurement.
{"formula": "Sr3Zn4Al4", "space_group": "I-43m", "property": "optical response and colour of a metal", "method": {"name": "r²SCAN", "program": "dft", "known_error": "In our tests on 21 metals, its reflectance near 633 nm missed the measured one by 4 percentage points in the median, but by 19 to 28 in copper, TiN and AuAl₂, and in an earlier test by 38 in VN."}, "notes": ["The spectrum is that of independent particles, without local fields or spin–orbit coupling. The free electrons' damping isn't calculated, but taken as 0.1 eV. The transitions between bands are smeared by 0.1 eV, and their lifetimes, which would smooth peaks and dips, are left out.", "A reflectance is a flat surface's at normal incidence, and the colour is that of its mirror reflection in daylight. They and ε are means over polarisations. The film is free-standing and has that mean ε, and the sunlight is AM1.5G. The sphere is far smaller than the wavelength, and a value for a range is a mean over photon energy. The dip is the lowest clear local minimum from 390 to 750 nm, and its place is only rough.", "The lowest plasmon is taken as the first energy at which ε₁ rises through zero with an ε₂ under 2, or under 5 if that zero is sharp. The strongest peak of energy loss can lie far higher. Over 8 eV ε₁ often grazes zero, so the plasmon can be many eV wide, and another zero could have counted. Its energy hasn't been tested against measurement."], "values": {"unscreened_plasma_energy_of_free_electrons_eV": 4.04, "lowest_plasmon_eV": 11.79, "interband_onset_eV": null, "reflectance_percent": {"450 nm": 55, "550 nm": 60, "633 nm": 61, "650 nm": 61}, "permittivity_at_633_nm": {"ε1": -6.0, "ε2": 23}, "dip_in_reflectance": {"wavelength_nm": 450, "reflectance_percent": 54}, "interband_ε2": {"0.5 eV": 40, "0.75 eV": 46, "1 eV": 48, "1.25 eV": 26, "1.5 eV": 23, "2 eV": 22, "3 eV": 14, "5 eV": 3.9}, "plasmonic_quality_−ε1/ε2_at_633_nm": 0.26, "colour_CIELAB": {"L*": 82, "a*": -1, "b*": 4, "C*": 4}, "sunlight_absorbed_by_an_opaque_piece_percent": 38, "daylight_through_a_10_nm_film_percent": 22, "absorption_of_a_small_sphere_in_water_um2_per_um3": {"400 to 700 nm": 16, "700 to 1350 nm": 5.3}, "mean_interband_ε2_from_800_to_2500_nm": 37}, "structure": {"cell": {"a": 7.98}, "sites": [["Sr", "6b", 0, 0.5, 0.5], ["Zn", "8c", 0.1866, 0.1866, 0.1866], ["Al", "8c", 0.3674, 0.3674, 0.3674]], "relaxed_in": "r²SCAN", "starting_structure": "a calculated one from the Alexandria database"}, "ground_state": {"method": "r²SCAN", "program": "dft", "energy_above_hull_meV_per_atom": 64, "magnetic_order": "none"}, "notes_on_the_results": {"notes": ["The mean ε₁ first rises through zero at 0.70 eV, but with an ε₂ of 48 that is too damped to count as a plasmon. The lowest zero that is sharp, or has little loss, is the plasmon at 11.79 eV.", "Up to 8 eV, the mean ε₂ of the transitions between bands has a local peak of 52 at 0.9 eV. It is already over 1 at 0.3 eV, the lowest energy that is looked at, so no onset is given. A clear window, in which it stays under 1 just above the plasmon, is looked for only where the plasmon lies under 5 eV.", "The absorption of a small sphere of it in water has no strong, clear peak between 0.5 and 5 eV, but rises to 133 μm² per μm³ by 5 eV. The sphere's plasmon needs ε₁ near −3.5 and a small ε₂."]}, "run_times": {"this_property": ["r²SCAN single point with independent-particle optics (11 atoms, 7×7×7 k-mesh, 133 bands, k·p interpolation between the k-points): 47 s on 4 vCPUs (AMD EPYC)."]}}